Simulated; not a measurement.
{"formula": "SrMgPt2Ga2", "space_group": "P-3m1", "property": "plasma frequency and Fermi velocity", "method": {"name": "r²SCAN", "program": "The DFT code and BoltzTraP2 26.3.1", "known_error": "In our tests on 28 metals, its plasma frequencies missed the measured ones by 13% in the median and were mostly too high, most of all in the magnets Fe and FeSn, at 1.7 and 2.6 times the measured."}, "notes": ["BoltzTraP2 interpolated the bands from 1412 irreducible k-points. The sums over the Fermi surface are at 300 K, without spin–orbit coupling. The plasma frequency is Drude's, unscreened. All electrons are taken to have one mean free path λ, which isn't calculated. Correlations that make electrons heavier are left out."], "structure": {"cell": {"a": 4.379, "c": 7.288}, "sites": [["Sr", "1a", 0, 0, 0], ["Mg", "1b", 0, 0, 0.5], ["Pt", "2d", "1/3", "2/3", 0.3171], ["Ga", "2d", "1/3", "2/3", 0.6884]], "relaxed_in": "r²SCAN", "starting_structure": "a calculated one from the Alexandria database"}, "values": {"plasma_frequency_eV": 5.92, "rms_fermi_velocity_1e5_m_per_s": 8.68, "resistivity_times_mean_free_path_1e-16_ohm_m2": 13.0, "lowest_plasma_frequency_eV": 2.86, "highest_plasma_frequency_eV": 6.96, "resistivity_times_mean_free_path_along_best_axis_1e-16_ohm_m2": 9.63, "resistivity_times_mean_free_path_along_worst_axis_1e-16_ohm_m2": 41.8}, "ground_state": {"method": "r²SCAN", "program": "dft", "energy_above_hull_meV_per_atom": 0, "magnetic_order": "none"}, "notes_on_the_results": {"notes": ["The plasma frequency is 6.96 eV in the ab plane and 2.86 along c, with a root mean square of 5.92. On their own k-mesh, these sums have 0.36 states per eV and atom at the Fermi level.", "The resistivity times λ is 9.63 × 10⁻¹⁶ Ω m² in the ab plane and 41.8 along c, with a harmonic mean of 13.0."]}, "run_times": {"this_property": ["r²SCAN single point with band energies, 2 runs (6 atoms, 450 k-points): 12 s (bands at 82 k-points) and 31 s (bands at 211 k-points) on 4 vCPUs (AMD EPYC).", "r²SCAN single point with band energies, 5 runs (6 atoms, 450 k-points): from 11 s to 24 s (both of those: bands at 320 k-points) on 16 vCPUs (AMD EPYC), summing to 80 s.", "BoltzTraP2, band interpolation and Boltzmann transport, 4 runs (6 atoms, 4 bands): from 11 s (82 irreducible k-points) to 22 s (1,412 irreducible k-points) on 4 vCPUs (AMD EPYC), summing to 61 s.", "Together these used 28 vCPU-minutes."]}}